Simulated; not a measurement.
{"formula": "CsTh2(PO4)3", "space_group": "C2/c", "property": "dielectric response", "method": {"name": "r²SCAN perturbation theory, at 0 K", "program": "dft", "known_error": "In our tests against measurements, in r²SCAN, electronic permittivities of main-group and closed-shell compounds were typically 4% too high (65 crystals)."}, "notes": ["The indices and the reflectance, at normal incidence, hold well below the gap and above the vibrations, and the polarisability is by Clausius and Mossotti's relation. A single permittivity is a mean over directions, and the single index and the reflectance follow from the mean electronic permittivity. The principal indices are listed lowest first, and the birefringence is their spread.", "Tensors have x along a and y in the plane of a and b, and a Born tensor is that of the atom at its site's listed position, with a row for each direction of the field. An element's sites are numbered in the structure's order.", "The listed frequencies are harmonic, at Γ and transverse, with each degenerate set given once. Stability away from Γ wasn't calculated.", "The values leave out spin–orbit coupling.", "The remaining notes are on the crystal's structure and ground state.", "The gap in r²SCAN is typically 20 to 30% too narrow, by our tests."], "caution": "Some of these results are doubtful; see the notes after them.", "structure": {"cell": {"a": 17.996, "b": 6.992, "c": 8.189, "beta": 103.22}, "sites": [["Cs", "4e", 0, 0.0879, 0.25], ["Th", "8f", 0.155, 0.4065, 0.0318], ["P", "4e", 0, 0.5889, 0.25], ["P", "8f", 0.1929, 0.0918, 0.6791], ["O", "8f", 0.0275, 0.2937, 0.9108], ["O", "8f", 0.0718, 0.4694, 0.2428], ["O", "8f", 0.1473, 0.0931, 0.1445], ["O", "8f", 0.156, 0.2563, 0.5681], ["O", "8f", 0.2044, 0.1521, 0.8671], ["O", "8f", 0.2229, 0.4466, 0.3304]], "relaxed_in": "r²SCAN", "starting_structure": "a calculated one from the Materials Project"}, "values": {"static_permittivity": null, "electronic_permittivity": 3.2, "ionic_permittivity": null, "refractive_index": 1.79, "principal_refractive_indices": [1.756, 1.804, 1.81], "birefringence": 0.054, "reflectance_below_the_gap": 0.08, "electronic_polarisability_Å3_per_formula_unit": 25.4, "static_permittivity_tensor": null, "electronic_permittivity_tensor": [[3.17, 0, 0.1], [0, 3.25, 0], [0.1, 0, 3.19]], "born_charges_e": [{"site": "Cs", "mean": 1.45, "tensor": [[1.53, 0, -0.06], [0, 1.61, 0], [-0.07, 0, 1.2]]}, {"site": "Th", "mean": 5.6, "tensor": [[5.34, -0.08, -0.01], [-0.13, 5.79, -0.11], [0.09, 0.22, 5.67]]}, {"site": "P1", "mean": 3.49, "tensor": [[4.29, 0, 1.17], [0, 2.74, 0], [0.38, 0, 3.43]]}, {"site": "P2", "mean": 3.8, "tensor": [[3.31, -0.03, 0.32], [-0.03, 4.44, -0.04], [0.42, 0.25, 3.66]]}, {"site": "O1", "mean": -1.87, "tensor": [[-2.01, -0.12, -0.83], [-0.13, -1.43, 0.27], [-0.69, 0.26, -2.16]]}, {"site": "O2", "mean": -1.99, "tensor": [[-2.69, 0.49, 0.03], [0.44, -1.42, -0.3], [0.12, -0.32, -1.86]]}, {"site": "O3", "mean": -2.01, "tensor": [[-1.48, 0.43, -0.04], [0.39, -3.25, 0.63], [-0.1, 0.77, -1.31]]}, {"site": "O4", "mean": -1.97, "tensor": [[-1.14, 0.38, -0.26], [0.3, -3.25, 0.75], [-0.24, 0.81, -1.52]]}, {"site": "O5", "mean": -2.02, "tensor": [[-1.82, 0.46, 0.09], [0.48, -1.69, -0.57], [0.02, -0.6, -2.57]]}, {"site": "O6", "mean": -2.0, "tensor": [[-2.41, 0.41, 0.14], [0.49, -1.36, -0.38], [0.22, -0.39, -2.23]]}], "infrared_active_frequencies_cm-1": [4, 75, 78, 97, 97, 114, 145, 150, 175, 176, 184, 190, 194, 208, 209, 213, 229, 241, 242, 244, 257, 264, 275, 301, 369, 373, 405, 453, 462, 491, 523, 536, 542, 553, 568, 572, 600, 628, 635, 924, 926, 943, 957, 961, 993, 1010, 1049, 1056, 1076, 1079, 1138], "permittivity_that_each_adds": null, "other_optical_frequencies_cm-1": [34, 58, 74, 81, 90, 94, 100, 117, 128, 143, 147, 158, 162, 180, 180, 181, 199, 206, 212, 224, 225, 235, 242, 257, 263, 287, 288, 380, 403, 412, 445, 476, 503, 526, 549, 550, 562, 565, 572, 608, 618, 623, 927, 944, 959, 970, 972, 995, 1005, 1034, 1060, 1067, 1076, 1109], "highest_polar_longitudinal_frequency_cm-1": 1181}, "ground_state": {"method": "r²SCAN", "program": "dft", "energy_above_hull_meV_per_atom": 0, "magnetic_order": "none"}, "notes_on_the_results": {"notes": ["The static permittivity is too unsure to count as a result. A polar vibration, at 4 cm⁻¹, is too near zero to tell whether the crystal would distort, since for such a vibration a real frequency under 20 cm⁻¹ can't be told from an imaginary one. As calculated, the static permittivity would be 10.6 along b, and from 11.1 to 189 in the plane of a and c, with a mean of 70.2. The polar vibrations' mean frequency, weighted by what each adds and taken over inverse squares, is only roughly 4 cm⁻¹.", "The lowest optical vibration's kinetic energy is 81% Cs, and the highest one's 58% O and 42% P.", "The structure's symmetry forbids piezoelectricity."]}, "run_times": {"this_property": ["r²SCAN DFPT Γ-point phonons, permittivity and Born charges with their ground state (36 atoms, 30 k-points, further k-points of its own for the field's response): 2.0 min on 16 vCPUs (AMD EPYC)."]}}